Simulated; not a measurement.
{"formula": "Ti2Fe3Sb2", "space_group": "R3m", "property": "electric field gradients and quadrupole couplings", "method": {"name": "r²SCAN", "program": "dft", "known_error": "In our tests on 74 crystals, none a known magnet or with a U, 83 quadrupole couplings lay typically 10% from the measured ones, but small ones can be far off, and in four salts with nearly degenerate d orbitals Fe's Mössbauer splittings were mostly 1.6 to 3 times too large."}, "notes": ["The gradients are for atoms at rest. Vzz is the tensor's principal value of largest size. A coupling is the size of eQVzz/h, for the isotope's tabulated quadrupole moment Q (Stone, IAEA, INDC(NDS)-0833, 2021). A site's number counts its element's sites in the structure's order.", "Spin–orbit coupling is left out, which can move the gradients at and beside Sb. In our tests it moved some heavy elements' by next to nothing, and Bi's in Bi₂Se₃ by over half.", "The gradients are those of the magnetic state, whose order, uneven filling of the orbitals or slight distortion can give a site a gradient or an asymmetry that the structure's symmetry forbids. Where it makes a site's atoms differ, the largest is given. An NQR line leaves out the hyperfine field of that order, which would split it.", "The remaining notes are on the crystal's structure and ground state.", "r²SCAN puts the magnetic metals Cr, Fe and Co too low in energy beside many of their compounds, so one that has been made can seem unstable, most of all where that element is among its competing phases.", "r²SCAN can give a metal moments that are too large, or that the real one lacks, and can choose the wrong order."], "caution": "The crystal's structure or ground state is in some doubt; see the notes after the results.", "structure": {"cell": {"a": 4.235, "c": 20.608}, "sites": [["Ti", "3a", 0, 0, 0], ["Ti", "3a", 0, 0, 0.4946], ["Fe", "3a", 0, 0, 0.1247], ["Fe", "3a", 0, 0, 0.6206], ["Fe", "3a", 0, 0, 0.8735], ["Sb", "3a", 0, 0, 0.2512], ["Sb", "3a", 0, 0, 0.7451]], "relaxed_in": "r²SCAN", "starting_structure": "a calculated one from the Open Quantum Materials Database"}, "values": {"sites": {"Ti1": {"Vzz_1e21_V_per_m2": -4.36, "asymmetry": 0.01, "isotope": "49Ti", "quadrupole_coupling_size_MHz": 26.1, "highest_NQR_line_MHz": 5.59}, "Ti2": {"Vzz_1e21_V_per_m2": 3.82, "asymmetry": 0.05, "isotope": "49Ti", "quadrupole_coupling_size_MHz": 22.8, "highest_NQR_line_MHz": 4.89}, "Fe1": {"Vzz_1e21_V_per_m2": 1.47, "asymmetry": 0.6}, "Fe2": {"Vzz_1e21_V_per_m2": -1.07, "asymmetry": 0.28}, "Fe3": {"Vzz_1e21_V_per_m2": 1.63, "asymmetry": 0.25}, "Sb1": {"Vzz_1e21_V_per_m2": 3.31, "asymmetry": 0.13, "Vzz_axis": "towards a neighbouring Fe", "isotope": "121Sb", "quadrupole_coupling_size_MHz": 43.5, "highest_NQR_line_MHz": 13.0}, "Sb2": {"Vzz_1e21_V_per_m2": -1.1, "asymmetry": 0.06, "Vzz_axis": "along c (towards a neighbouring Fe)", "isotope": "121Sb", "quadrupole_coupling_size_MHz": 14.5, "highest_NQR_line_MHz": 4.35}}}, "ground_state": {"method": "r²SCAN", "program": "dft", "energy_above_hull_meV_per_atom": 101, "magnetic_order": "antiferromagnetic"}, "notes_on_the_results": {"notes": ["By Löwdin's projections, Sb1's p orbital along the axis of Vzz holds 1.25 electrons, and the two across it 1.26 each on average; Sb2's p orbital along the axis of Vzz holds 1.27 electrons, and the two across it 1.28 each on average. These counts move charge from anions to cations, so they compare only between sites with like neighbours, and to about 0.03 electron. In our tests an imbalance of under 0.2 electron followed the gradient poorly.", "At Ti1, Ti2, Fe1, Fe2 and Fe3, a coarser mesh of k-points may change the gradient by up to a quarter, or by 0.04 × 10²¹ V/m² where it is small.", "The remaining notes are on the crystal's structure and ground state.", "In its magnetic order, a distortion strains the crystal by up to 0.5% and shifts atoms by up to 0.02 Å, which is averaged out in the structure that is given.", "The ground state's bands, in r²SCAN, touch or overlap only slightly, and that functional can close a real gap."]}, "run_times": {"this_property": ["r²SCAN single point with electric field gradients, 2 runs (14 atoms, spin-polarised): 1.8 min (420 k-points) and 3.2 min (864 k-points) on 16 vCPUs (AMD EPYC).", "r²SCAN single point (14 atoms, 420 k-points, spin-polarised): 1.8 min on 16 vCPUs (AMD EPYC).", "Together these used 1.8 vCPU-hours."]}}